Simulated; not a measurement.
{"formula": "C12H8Cl2N2O2Os", "space_group": "Pc", "property": "orbital make-up of the electronic states", "method": {"name": "r²SCAN+rVV10, with Löwdin's projections of the states", "program": "our DFT code", "known_error": "In our tests on 61 crystals, our DFT code and VASP agreed within 0.05 eV on a centre and 1 point on a share nine times in ten, but another choice of orbitals often changes a share by 10 to 60% of itself, and typically moves a centre by 0.1 eV, or by 0.3 for an early metal's d and 0.7 for a metal's p."}, "notes": ["Our DFT code projects the states on free atoms' orbitals, made orthogonal by Löwdin's method, and our own script averages over energy, so counts and shares are approximate.", "A shell's centre is the mean energy of the middle 80% of its filled states, over all its element's atoms, and its marks are the means around their 10% and 90% points. Its count includes its share of the bonds, so a formally empty shell has one too.", "What a shell has below the lowest energy that is counted, as in the 2s bands of N, O and F, is left out, so its count can be short.", "Energies are from the valence-band top, and states are counted down to −12 eV. A shell may have gaps between its marks, so its centre is a mean and needn't be a level. Weight in a distant band can pull a mark far out, and the centre too.", "The shares of the highest filled and the lowest empty state are means over any states that are degenerate with them. Those within 0.3 eV can differ, since a flatter band nearby can outweigh that state.", "The rest of the states lies in shells that aren't named, such as most elements' outer s, or in no orbital, as between the atoms. Most metals' empty p shells aren't projected on, so their neighbours' counts and shares take in part of that weight.", "These states are calculated without spin–orbit coupling, which would split Os 5d.", "The remaining notes are on the crystal's structure and ground state.", "In a crystal of molecules, the gap in r²SCAN+rVV10 was typically 35 to 45% narrower than by G₀W₀ in our tests."], "structure": {"cell": {"a": 8.1, "b": 6.789, "c": 12.966, "beta": 113.48}, "sites": [["N", "2a", 0, 0.0604, 0], ["N", "2a", 0.0127, 0.3949, 0.8987], ["H", "2a", 0.1355, 0.1698, 0.6045], ["H", "2a", 0.165, 0.3873, 0.3664], ["H", "2a", 0.55, 0.1148, 0.8725], ["H", "2a", 0.5602, 0.3808, 0.8019], ["H", "2a", 0.5596, 0.1941, 0.4717], ["H", "2a", 0.5928, 0.3064, 0.2196], ["H", "2a", 0.8614, 0.3414, 0.5929], ["H", "2a", 0.9057, 0.1878, 0.2492], ["Os", "2a", 0.231, 0.2175, 0.0056], ["C", "2a", 0.0046, 0.109, 0.5543], ["C", "2a", 0.03, 0.4357, 0.351], ["C", "2a", 0.3971, 0.0388, 0.0993], ["C", "2a", 0.4174, 0.3721, 1.0017], ["C", "2a", 0.6788, 0.052, 0.9251], ["C", "2a", 0.6841, 0.1229, 0.4813], ["C", "2a", 0.6931, 0.4334, 0.8156], ["C", "2a", 0.7121, 0.3902, 0.268], ["C", "2a", 0.8389, 0.1421, 0.9361], ["C", "2a", 0.8458, 0.3278, 0.881], ["C", "2a", 0.8496, 0.2045, 0.5476], ["C", "2a", 0.8826, 0.3243, 0.2845], ["O", "2a", 0.4967, 0.076, 0.6566], ["O", "2a", 0.5334, 0.4684, 0.9996], ["Cl", "2a", 0.2025, 0.0428, 0.8379], ["Cl", "2a", 0.2103, 0.4064, 0.1573]], "relaxed_in": "r²SCAN+rVV10", "starting_structure": "a measured one from the Crystallography Open Database"}, "values": {"filled_shells": {"N 2p": {"electrons_per_atom": 3.4, "centre_eV": -5.43, "lower_mark_eV": -9.7, "upper_mark_eV": -2.4}, "H 1s": {"electrons_per_atom": 0.7, "centre_eV": -6.22, "lower_mark_eV": -9.7, "upper_mark_eV": -3.7}, "Os 5d": {"electrons_per_atom": 6.5, "centre_eV": -2.84, "lower_mark_eV": -7.8, "upper_mark_eV": -0.1}, "C 2p": {"electrons_per_atom": 2.5, "centre_eV": -5.44, "lower_mark_eV": -9.1, "upper_mark_eV": -2.0}, "O 2p": {"electrons_per_atom": 4.4, "centre_eV": -6.3, "lower_mark_eV": -8.9, "upper_mark_eV": -3.0}, "Cl 3p": {"electrons_per_atom": 5.5, "centre_eV": -2.0, "lower_mark_eV": -3.9, "upper_mark_eV": -0.2}}, "shares_within_0.3_eV_of_the_valence_band_top_percent": {"Cl 3p": 46, "Os 5d": 40, "C 2p": 7, "O 2p": 6, "the rest": 1}, "shares_within_0.3_eV_of_the_conduction_band_bottom_percent": {"C 2p": 71, "N 2p": 23, "O 2p": 2, "Cl 3p": 1, "the rest": 3}, "shares_of_the_highest_filled_state_percent": {"Cl 3p": 47, "Os 5d": 38, "C 2p": 9, "O 2p": 5, "the rest": 1}, "shares_of_the_lowest_empty_state_percent": {"C 2p": 67, "N 2p": 26, "O 2p": 2, "Cl 3p": 1, "the rest": 3}}, "ground_state": {"method": "r²SCAN+rVV10", "program": "our DFT code", "energy_above_hull_meV_per_atom": 218, "magnetic_order": "none"}, "run_times": {"this_property": ["Our DFT code, r²SCAN+rVV10 single point with density of states (54 atoms, 48 k-points, 280-point k-mesh for the density of states): 5.0 min on 16 vCPUs (Intel Xeon)."]}}